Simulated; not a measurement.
{"formula": "PdAsS", "space_group": "Pca2_1", "property": "band gap", "method": {"name": "HSE06, without phonons or spin–orbit coupling", "program": "dft", "known_error": "In our tests HSE06 closed several narrow gaps, of up to 0.3 eV, and an optical one of 0.75 eV. A zero can also be false where the real crystal has a lower symmetry."}, "notes": ["The calculation keeps the crystal's symmetry, so it could miss a gap that needs orbitals or charges to order, or atoms to pair."], "caution": "The crystal's structure or ground state is in some doubt; see the notes after the results.", "values": {"band_gap_eV": 0.0}, "structure": {"cell": {"a": 5.995, "b": 5.987, "c": 5.994}, "sites": [["Pd", "4a", -0.001, 0.2492, 0], ["As", "4a", 0.1111, 0.6366, 0.1129], ["S", "4a", 0.106, 0.1419, 0.3966]], "relaxed_in": "r²SCAN", "starting_structure": "a calculated one from the Alexandria database"}, "ground_state": {"method": "r²SCAN", "program": "dft", "energy_above_hull_meV_per_atom": 12, "band_gap_eV": 0.0, "magnetic_order": "none"}, "notes_on_the_results": {"notes": ["The remaining notes are on the crystal's structure and ground state.", "The crystal lies 12 meV per atom above another structure of this formula, a measured one (COD 9012262) in space group P2_13."]}, "run_times": {"this_property": ["HSE06 single point with band energies (12 atoms, 5×5×5 k-mesh, bands at 9 k-points): 68 s on 16 vCPUs (AMD EPYC).", "HSE06 single point (12 atoms, 5×5×5 k-mesh): 41 s on 16 vCPUs (AMD EPYC).", "Together these used 29 vCPU-minutes."]}}